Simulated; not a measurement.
{"formula": "Zr2TiAuO", "space_group": "P4/mmm", "property": "magnetic ground state among collinear orders", "method": {"name": "r²SCAN", "program": "dft", "known_error": "On metals with no moment on V to Ni or in an f shell in our tests, it told rightly whether a magnet has a net moment or is an antiferromagnet in 4 of 7, gave moments to 7 of 18 that have no magnetic order, and made weak magnets' moments several times too large. Its competing phases and elements may have used any of our builds. Put on one zero, their energies agreed within 0.13 meV per atom in nine of ten, but about one magnetic run in fifty ended in another state."}, "notes": ["The moments are spins alone, and a site's is that within a sphere whose radius is about 0.4 of its atom's shortest bond.", "The values with spin–orbit coupling rest on a further run, with no atom moved and the spins started along c. All the others leave it out.", "r²SCAN can give a metal moments that are too large, or that the real one lacks, and can choose the wrong order."], "caution": "Some of these results are doubtful; see the notes after them.", "structure": {"cell": {"a": 4.467, "c": 4.088}, "sites": [["Zr", "2e", 0, 0.5, 0.5], ["Ti", "1a", 0, 0, 0], ["Au", "1c", 0.5, 0.5, 0], ["O", "1b", 0, 0, 0.5]], "relaxed_in": "r²SCAN", "starting_structure": "a calculated one from the Alexandria database"}, "values": {"magnetic_order": "antiferromagnetic", "kind_of_order_is_decided_in_this_method": true, "net_moment_μB_per_formula_unit": 0.0, "site_moments_μB": {"Ti": [0.8, -0.8]}, "with_spin_orbit": {"sizes_of_spin_moments_μB": {"Ti": 0.81}}, "without_it_on_the_same_k_points": {"sizes_of_spin_moments_μB": {"Ti": 0.81}}, "list_of_orders": [{"order": "the ground state's order (spins opposed in all of the Ti–Ti pairs at 4.05 Å and half at 4.48 Å)", "energy_meV_per_magnetic_atom": -49}, {"order": "spins opposed in all of the Ti–Ti pairs at 4.05 Å and 1/4 at 4.48 Å", "energy_meV_per_magnetic_atom": -48}, {"order": "spins opposed in all of the Ti–Ti pairs at 4.05 Å and none at 4.48 Å", "energy_meV_per_magnetic_atom": -45}, {"order": "spins opposed in all of the Ti–Ti pairs at 4.05 Å and all at 4.48 Å", "energy_meV_per_magnetic_atom": -18.6}, {"order": "parallel spins (0.4 μB on Ti)", "energy_meV_per_magnetic_atom": 0}]}, "ground_state": {"method": "r²SCAN", "program": "dft", "energy_above_hull_meV_per_atom": 45}, "notes_on_the_results": {"notes": ["By their coarse meshes of k-points, the list's energies can be several meV off.", "Spins are opposed in all of the Ti–Ti pairs at 4.09 Å and in half at 4.47 Å. The spins form alternating (101) layers, 3.0 Å apart. The pairs that O bridges at over 140° are Ti–O–Ti at 4.09 Å (180°), all opposed.", "This is the lowest state found from eight collinear starts. The list's distances and energies, per Ti, are from rougher runs with fewer k-points, on the structure relaxed from parallel spins. With the two compared states relaxed and with the full k-points, this state lies 57 meV per Ti below parallel spins. The list leaves out further states, from −17.3 up.", "In its magnetic order, a distortion strains the crystal by up to 0.2%, which is averaged out in the structure that is given."]}}